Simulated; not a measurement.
{"formula": "ZrSi2O6", "space_group": "C2/c", "property": "spin–orbit splittings at the band edges", "method": {"name": "r²SCAN with spin–orbit coupling", "program": "dft", "known_error": "In our tests on 11 semiconductors with no atom heavier than tellurium, r²SCAN's split-off energies were typically 5% under the measured ones (in Carrier and Wei, arXiv:cond-mat/0403409), while its gaps are usually too narrow, and its spin splittings have had only one test against measurement (Sakano et al., arXiv:1205.3005)."}, "notes": ["The bands, and so the gap, were made self-consistent with spin–orbit coupling, with no atom moved.", "The crystal has an inversion, which with time reversal keeps every level twofold, so no band's spins are split.", "Coordinates of k are in the reciprocal axes of the conventional cell.", "The remaining notes are on the crystal's structure and ground state.", "The gap in r²SCAN is typically 20 to 30% too narrow, by our tests."], "structure": {"cell": {"a": 9.901, "b": 9.202, "c": 5.373, "beta": 109.2}, "sites": [["Zr", "4e", 0, 0.1175, 0.25], ["Si", "8f", 0.2011, 0.4208, 0.2432], ["O", "8f", 0.1228, 0.0643, 0.6418], ["O", "8f", 0.1447, 0.2553, 0.2124], ["O", "8f", 0.1442, 0.4998, 0.9595]], "relaxed_in": "r²SCAN", "starting_structure": "a calculated one from the Alexandria database"}, "values": {"r²SCAN_gap_without_the_coupling_eV": 5.59, "r²SCAN_gap_with_the_coupling_eV": 5.59, "valence_top_at": "zone-boundary point k = (1, 0, 0)", "conduction_bottom_at": "near k = (0.42, 0.25, −0.33)", "valence_spin_splitting_meV": 0, "valence_spin_splitting_coefficient_α_eV_Å": 0, "conduction_spin_splitting_meV": 0, "conduction_spin_splitting_coefficient_α_eV_Å": 0}, "ground_state": {"method": "r²SCAN", "program": "dft", "energy_above_hull_meV_per_atom": 58, "magnetic_order": "none"}, "notes_on_the_results": {"notes": ["Without the coupling, neither edge is a threefold level that lies clear of the other bands, so no split-off energy is given."]}, "run_times": {"this_property": ["r²SCAN+SOC single point with band energies (18 atoms, 45 k-points, with a search for the band edges over many further k-points): 11 s on 16 vCPUs (AMD EPYC)."]}}